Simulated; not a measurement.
{"formula": "Co3Ni3Pt", "space_group": "P6_3/m", "property": "Bader charges", "method": {"name": "r²SCAN, with Bader's analysis of the density", "program": "our DFT code", "known_error": "In our tests on over 100 crystals, our DFT code's and VASP's mean charges of an element differed by 0.01 e in the median, and by about 0.3 e at most, in perchlorates, where our DFT code's match a calculation with all the electrons."}, "notes": ["A Bader charge is not an oxidation state: in a salt it's usually smaller, and in an alloy it also counts how the atoms share the space.", "Our own script averages the atoms' charges, and gives any maximum of the density on a bond between two like atoms of a non-metal or metalloid to those atoms.", "Electrons between the atoms, as in an electride, count as an atom's unless the density has a maximum there.", "The values leave out spin–orbit coupling.", "The remaining notes are on the crystal's structure and ground state.", "r²SCAN puts the magnetic metals Cr, Fe and Co too low in energy beside many of their compounds, so one that has been made can seem unstable, most of all where that element is among its competing phases.", "r²SCAN can give a metal moments that are too large, or that the real one lacks, and can choose the wrong order."], "values": {"mean_charges_e": {"Co": 0.33, "Ni": -0.04, "Pt": -0.88}, "mean_basin_volumes_Å3": {"Co": 10.2, "Ni": 10.9, "Pt": 16.7}}, "structure": {"cell": {"a": 6.704, "c": 4.114}, "sites": [["Co", "6h", 0.4708, 0.0921, 0.25], ["Ni", "6h", 0.0397, 0.8113, 0.25], ["Pt", "2c", "1/3", "2/3", 0.25]], "relaxed_in": "r²SCAN", "starting_structure": "a calculated one from the Alexandria database"}, "ground_state": {"method": "r²SCAN", "program": "our DFT code", "energy_above_hull_meV_per_atom": 44, "magnetic_order": "ferromagnetic"}, "run_times": {"this_property": ["Our DFT code, r²SCAN single point with Bader charges (14 atoms, 768 k-points, spin-polarised): 66 s on 16 vCPUs (AMD EPYC)."]}}